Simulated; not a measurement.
{"molecule": "Al(Me-amd)", "what": "The cross section and rate for the ionisation of (N,N'-dimethylacetamidinato)aluminium by electrons, with its polarisability, in the gas", "formula": "C4H9AlN2", "ligands": {"Me-amd": "N,N'-dimethylacetamidinato"}, "about": "Each species is calculated as one molecule in vacuum, in its lowest form found. Molecules are chosen to fill series, and some have never been made.", "series": ["The ions of M(Me-amd), in the gas", "The ions of AlX, in the gas", "The ions of AlMeₙ(Me-amd), in the gas"], "method": {"structure": "The lowest form found of the neutral, a singlet, from starts that the learned potential OrbMol-v2 proposed. It was relaxed in ωB97X-D3(BJ), in PySCF.", "cross_section": "The binary-encounter-Bethe (BEB) model of Kim and Rudd (Phys. Rev. A 50, 3954), a formula with no fitted constant, on the binding and kinetic energies of Hartree–Fock orbitals from PySCF 2.15.1. Those are in def2-TZVP. The level with the largest share (96%) of the orbital that ωB97X-D3(BJ)'s ion lacks is moved to ωB97M-V's vertical ionisation energy, as is any that lies above that, and the others keep Hartree–Fock's energies, which are often too deep. The rates depend strongly on those levels, so they're rougher than the peak. It's the total over all the ions that a collision gives, but leaves out excitation followed by autoionisation. Orbitals of like energies are listed together. Atoms beyond Ne have that basis uncontracted, and SBKJC core potentials, after Huo and Kim (Chem. Phys. Lett. 319, 576). Ionisation from those cores is left out.", "on_G₀W₀'s_levels": "The same sum, on ωB97X-D3(BJ)'s orbitals in that basis, with their binding energies from PySCF's G₀W₀ (density-fitted, by analytic continuation), and with no level moved. Each estimates a band of the photoelectron spectrum, without spin–orbit coupling, though beyond about 20 eV a real band often breaks up into satellites. Levels that DFT puts deeper than 40 eV only keep DFT's energies, and are marked so. A level's make-up is Löwdin's, in the free atoms' orbitals.", "dipole_and_polarisability": "ωB97M-V without its VV10 term, in PySCF, with all electrons in x2c-TZVPPall and diffuse functions. The polarisability is the electronic part alone, from the dipole in small static fields."}, "checks_against_measurements": ["On 13 measured peak cross sections of main-group molecules (etchants, CO2 and halides of Si, Ga, Ge and Sn), BEB on Hartree–Fock's levels is off by a mean of 1.54 Å² (20.6%), and it misses the limits that were set beforehand (20% in values, 50% in their differences, and 85% of those with the right sign). Its mean signed error is -9.8%, and its largest is 3.71 Å². Its differences between related molecules are 38% off, and 10 of the 11 that are clearly not zero have the right sign. On those 13, BEB on G₀W₀'s levels is off by 22.7%, and misses the limits too. On 7 more (alcohols, oxides of nitrogen and C2H2), which are too few to judge, the two are off by 12.5% and 20.6%, or 16.1% and 19.5% with a rough value for SiMe4.", "The rates, and the cross sections away from the peak, aren't checked.", "On 240 measured photoelectron bands up to 20 eV, of 50 small closed-shell molecules with no metal (matched in order), G₀W₀ is off by a mean of 0.24 eV (1.6%) and at most 1.0 eV, which passes the limit of 3% that was set beforehand. On 58 measured first bands of closed shells, many with heavy atoms, G₀W₀ is off by a mean of 0.15 eV (1.3%) and at most 0.5 eV, which passes the limit of 3% that was set beforehand. Radicals' aren't checked.", "On 16 measured polarisabilities (of hydrides, halides, three metallocenes and OsO4), ωB97M-V is off by a mean of 0.31 Å³ (3.6%), which passes the limit of 6% that was set beforehand, as do its trends. It had no case like this one, so this counts as unchecked."], "vertical_ionisation_energy_eV": {"ωB97M-V": 6.92, "PBE0-D3(BJ)": 6.76, "r²SCAN-D4": 6.64, "B2GP-PLYP-D3(BJ)": 6.78, "CCSD(T)": 6.94}, "Hartree–Fock_orbitals_[binding_eV,kinetic_eV,electrons]": [[6.7, 13.7, 2, "moved to the ionisation energy"], [9.0, 44.1, 2], [12.6, 41.5, 2], [13.0, 34.1, 4], [14.9, 38.4, 2], [15.4, 31.9, 2], [15.7, 28.5, 4], [16.1, 26.7, 2], [17.4, 26.1, 2], [18.2, 32.6, 2], [18.3, 35.9, 2], [19.8, 40.2, 2], [24.2, 41.6, 2], [26.4, 37.5, 2], [27.6, 38.3, 2], [31.5, 50.1, 2], [34.9, 48.5, 2], [306.9, 436.0, 8], [422.8, 601.8, 4]], "BEB_cross_section_Å²": {"8 eV": 0.567, "10 eV": 1.69, "12 eV": 2.76, "15 eV": 4.38, "20 eV": 7.74, "30 eV": 12.7, "50 eV": 16.7, "70 eV": 17.3, "100 eV": 16.6, "200 eV": 13.0, "500 eV": 7.54, "1000 eV": 4.55}, "its_peak": {"eV": 69, "Å²": 17.3}, "BEB_rate_coefficient_for_Maxwellian_electrons_m³_per_s": {"kT = 2 eV": {"value": 1.8e-15, "with_the_methods'_highest_and_lowest_ionisation_energies": [1.7e-15, 2.1e-15]}, "kT = 3 eV": {"value": 8.2e-15, "with_the_methods'_highest_and_lowest_ionisation_energies": [8.1e-15, 9.3e-15]}, "kT = 5 eV": {"value": 3.5e-14, "with_the_methods'_highest_and_lowest_ionisation_energies": [3.5e-14, 3.8e-14]}, "kT = 10 eV": {"value": 1.4e-13, "with_the_methods'_highest_and_lowest_ionisation_energies": [1.4e-13, 1.5e-13]}}, "on_G₀W₀'s_levels": {"G₀W₀_levels_[binding_eV,kinetic_eV,electrons,make-up]": [[7.0, 17.0, 2, "54% Al 3s, 27% Al 3p"], [8.3, 46.0, 2, "85% N 2p"], [11.4, 42.8, 2, "55% N 2p"], [12.0, 33.8, 2, "35% N 2p, 28% C 2p"], [12.1, 33.6, 2, "42% C 2p, 33% N 2p"], [13.8, 39.0, 2, "51% C 2p, 25% N 2p"], [14.4, 33.2, 2, "54% C 2p, 32% H 1s"], [14.7, 29.1, 4, "58% C 2p, 31% H 1s"], [15.0, 27.3, 2, "54% C 2p, 31% H 1s"], [15.9, 26.5, 2, "56% C 2p, 20% N 2p"], [16.6, 32.4, 2, "48% C 2p, 26% N 2p"], [16.7, 36.3, 2, "45% C 2p, 29% N 2p"], [17.7, 40.6, 2, "35% C 2p, 20% N 2p"], [21.4, 43.2, 2, "31% C 2s, 30% H 1s"], [23.3, 38.4, 2, "40% C 2s, 25% N 2p"], [24.1, 39.5, 2, "50% C 2s, 26% H 1s"], [26.7, 50.6, 2, "43% N 2s, 24% C 2p"], [29.5, 49.2, 2, "40% N 2s, 32% C 2s"], [280.7, 435.5, 8, "99% C 1s", "DFT's"], [391.7, 601.3, 4, "100% N 1s", "DFT's"]], "BEB_cross_section_Å²": {"8 eV": 0.46, "10 eV": 1.62, "12 eV": 2.71, "15 eV": 4.75, "20 eV": 8.86, "30 eV": 14.5, "50 eV": 18.8, "70 eV": 19.4, "100 eV": 18.5, "200 eV": 14.4, "500 eV": 8.3, "1000 eV": 5.0}, "its_peak": {"eV": 68, "Å²": 19.4}, "BEB_rate_coefficient_for_Maxwellian_electrons_m³_per_s": {"kT = 2 eV": 1.7e-15, "kT = 3 eV": 8.5e-15, "kT = 5 eV": 3.8e-14, "kT = 10 eV": 1.6e-13}, "agreement": "Its first level, at 6.99 eV, is 1% above ωB97M-V's vertical ionisation energy. Its peak is 12% above that on Hartree–Fock's levels, and its rate at kT = 3 eV is 4% above theirs."}, "in_ωB97M-V": {"dipole_moment_D": 4.38, "mean_polarisability_Å³": 16.7}, "atoms_in_ωB97X-D3(BJ)_Å": "Al 0.000 0.000 0.000; C 0.098 3.263 0.479; N -0.031 1.860 0.799; C -0.316 1.385 2.004; C -0.553 2.206 3.241; N -0.378 0.058 1.981; C -0.679 -0.745 3.142; H -0.829 3.832 0.671; H 0.323 3.358 -0.593; H 0.920 3.752 1.032; H 0.114 1.867 4.047; H -1.587 2.057 3.588; H -0.389 3.276 3.064; H -1.667 -0.510 3.579; H 0.077 -0.636 3.942; H -0.693 -1.805 2.847", "run_times": ["ωB97X-D3(BJ) relaxations of a neutral species, with its vibrations, and its single points in four functionals and with spin–orbit coupling, and its ions at that structure, its Hartree–Fock orbitals and its dipole in small fields, in PySCF (16 atoms): 517 s on 8 vCPUs (AMD EPYC).", "ωB97X-D3(BJ) single points of a neutral and its cation, with the neutral's Hartree–Fock orbitals and G0W0 levels, in PySCF (16 atoms): 123 s on 4 vCPUs (Intel Xeon)."]}